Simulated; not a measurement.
{"formula": "CoMnO4", "space_group": "C2/m", "property": "band gap and magnetic moments under pressure", "method": {"name": "r²SCAN+U+rVV10 (U = 2.3 eV on Co and 1.7 eV on Mn), from cells of slightly less and more volume with the shape and atoms relaxed, at 0 K", "program": "dft", "known_error": "In our tests of r²SCAN on nine mostly stiff crystals without moments, the gap's dE/d ln V was on average 1.0 eV from the measured one and its dE/dP 7 meV per GPa, though a soft crystal's error per GPa can be many times that, and those tests say nothing of a magnet's slopes."}, "notes": ["Its molecules, chains or layers are only weakly bound to one another, so the modulus, and any slope per GPa, is rough.", "The remaining notes are on the crystal's structure and ground state.", "In our tests on oxides, the gap in r²SCAN with a U missed measured ones by 0.5 eV on average, and was about as often too wide as too narrow.", "r²SCAN+U+rVV10 can choose the wrong magnetic order, or give one to a crystal that really has none."], "caution": "The crystal's structure or ground state is in some doubt; see the notes after the results.", "structure": {"cell": {"a": 10.033, "b": 2.844, "c": 4.892, "beta": 118.9}, "sites": [["Co", "2a", 0, 0, 0], ["Mn", "2d", 0, 0.5, 0.5], ["O", "4i", 0.1075, 0, 0.4371], ["O", "4i", 0.3929, 0, 0.0571]], "relaxed_in": "r²SCAN+U+rVV10 (U = 2.3 eV on Co and 1.7 eV on Mn)", "starting_structure": "a calculated one from the Alexandria database"}, "values": {"gap_slope_with_pressure_meV_per_GPa": -43.1, "gap_slope_with_log_volume_eV": 1.84, "least_direct_gap_slope_with_log_volume_eV": 1.76, "log_moment_slope_with_log_volume": 0.18, "hydrostatic_bulk_modulus_GPa": 42.6}, "ground_state": {"method": "r²SCAN+U+rVV10", "program": "dft", "energy_above_hull_meV_per_atom": 147, "band_gap_eV": 1.37, "magnetic_order": "ferromagnetic", "kind_of_order_is_decided_in_this_method": false}, "notes_on_the_results": {"notes": ["With 2% less and more volume (steps of 0.02 in ln V), and the shape and atoms relaxed, in the same magnetic order, the pressure changes by +0.97 and −0.74 GPa, which is a bulk modulus of 42.6 GPa. Each 1% of volume changes a by 0.70%, b by 0.06% and c by 0.07%, and the angles too.", "The r²SCAN+U+rVV10 gap changes by −37 meV when squeezed and by +36 meV when stretched, so dE/d ln V is 1.84 eV and dE/dP is −43.1 meV per GPa.", "The least direct gap changes by −36 meV when squeezed and by +35 meV when stretched, so its dE/d ln V is 1.76 eV and its dE/dP is −41.4 meV per GPa.", "The integral of the spin density's size, which is 0.79 μB per atom, changes by −0.36% when squeezed and by +0.35% when stretched, so d ln m/d ln V is 0.18. The net moment doesn't change.", "The remaining notes are on the crystal's structure and ground state.", "Another structure of this formula, one from the Materials Project in space group Cmmm, lies 54 meV per atom below the crystal.", "The magnetic order is undecided, since the lowest states are too close to rank with confidence.", "The gap depends on the order: in r²SCAN+U+rVV10 and on the same k-points, another state, with opposed spins and no net moment, has a gap that is 0.36 eV wider."]}, "run_times": {"this_property": ["r²SCAN+U+rVV10 relaxation in a fixed cell, 9 runs (6 atoms, 648 k-points, spin-polarised): from 7 s (1 step) to 19 s (3 steps) on 16 vCPUs, summing to 1.8 min.", "r²SCAN+U+rVV10 single point with band energies, 3 runs (6 atoms, 648 k-points, bands at 109 k-points, spin-polarised): 8 to 12 s each on 16 vCPUs, summing to 28 s.", "Together these used 36 vCPU-minutes."]}}